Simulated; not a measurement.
{"formula": "Cu2AuZn2", "space_group": "P4/mbm", "property": "optical response and colour of a metal", "method": {"name": "r²SCAN", "program": "dft", "known_error": "In our tests on 21 metals, its reflectance near 633 nm missed the measured one by 4 percentage points in the median, but by 19 to 28 in copper, TiN and AuAl₂, and in an earlier test by 38 in VN."}, "notes": ["The spectrum is that of independent particles, without local fields or spin–orbit coupling. The free electrons' damping isn't calculated, but taken as 0.1 eV. The transitions between bands are smeared by 0.1 eV, and their lifetimes, which would smooth peaks and dips, are left out.", "A reflectance is a flat surface's at normal incidence, and the colour is that of its mirror reflection in daylight. They and ε are means over polarisations. The film is free-standing and has that mean ε, and the sunlight is AM1.5G. The sphere is far smaller than the wavelength, and a value for a range is a mean over photon energy. The dip is the lowest clear local minimum from 390 to 750 nm, and its place is only rough.", "r²SCAN puts the filled d bands of Cu and Au too high, so any transitions from them begin too low, in a true metal by some tenths of an eV.", "The lowest plasmon is taken as the first energy at which ε₁ rises through zero with an ε₂ under 2, or under 5 if that zero is sharp. The strongest peak of energy loss can lie far higher. Over 8 eV ε₁ often grazes zero, so the plasmon can be many eV wide, and another zero could have counted. Its energy hasn't been tested against measurement."], "structure": {"cell": {"a": 6.98, "c": 2.799}, "sites": [["Cu", "4g", 0.126, 0.626, 0], ["Au", "2a", 0, 0, 0], ["Zn", "4h", 0.3303, 0.8303, 0.5]], "relaxed_in": "r²SCAN", "starting_structure": "a calculated one from the Alexandria database"}, "values": {"unscreened_plasma_energy_of_free_electrons_eV": 6.75, "least_unscreened_plasma_energy_over_polarisations_eV": 6.54, "polarisation_of_plasmon_and_onset": "none, as they are those of the mean ε", "lowest_plasmon_eV": 11.53, "interband_onset_eV": null, "reflectance_percent": {"450 nm": 66, "550 nm": 63, "633 nm": 60, "650 nm": 61}, "permittivity_at_633_nm": {"ε1": -3.6, "ε2": 20}, "dip_in_reflectance": {"wavelength_nm": 620, "reflectance_percent": 60}, "interband_ε2": {"0.5 eV": 56, "0.75 eV": 52, "1 eV": 37, "1.25 eV": 25, "1.5 eV": 15, "2 eV": 20, "3 eV": 12, "5 eV": 5.1}, "plasmonic_quality_−ε1/ε2_at_633_nm": 0.18, "colour_CIELAB": {"L*": 83, "a*": -2, "b*": -3, "C*": 3}, "sunlight_absorbed_by_an_opaque_piece_percent": 29, "daylight_through_a_10_nm_film_percent": 18, "width_of_hyperbolic_range_eV": 0.0, "absorption_of_a_small_sphere_in_water_um2_per_um3": {"400 to 700 nm": 14, "700 to 1350 nm": 4.1}, "mean_interband_ε2_from_800_to_2500_nm": 37}, "ground_state": {"method": "r²SCAN", "program": "dft", "energy_above_hull_meV_per_atom": 67, "magnetic_order": "none"}, "notes_on_the_results": {"notes": ["The free electrons' plasma energy is 6.75 eV (6.5 across c and 7.2 along c). With the transitions between bands, the lowest plasmon lies at 11.53 eV, where the mean ε₁ rises through zero and ε₂, with the free electrons' part, is 1.6.", "Up to 8 eV, the mean ε₂ of the transitions between bands has a local peak of 24 at 2.2 eV. It is already over 1 at 0.3 eV, the lowest energy that is looked at, so no onset is given. A clear window, in which it stays under 1 just above the plasmon, is looked for only where the plasmon lies under 5 eV.", "At 633 nm, depending on the polarisation, it reflects 57% across c and 65% along c, a contrast of 8 points.", "The absorption of a small sphere of it in water has no strong, clear peak between 0.5 and 5 eV, but rises to 97 μm² per μm³ by 5 eV. The sphere's plasmon needs ε₁ near −3.5 and a small ε₂.", "The remaining notes are on the crystal's structure and ground state.", "Another structure of this formula, one from Alexandria in space group C2/m, lies 57 meV per atom below the crystal."]}, "run_times": {"this_property": ["r²SCAN single point with independent-particle optics (10 atoms, 450 k-points, 225-point k-mesh for the optics, 126 bands, k·p interpolation between the k-points): 2.0 min on 4 vCPUs (Intel Xeon)."]}}